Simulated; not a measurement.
{"film": "hydrogenated amorphous silicon carbide (SiC:H) with 42% H", "guest": "W", "method": "Plane-wave PAW DFT in our DFT code, at Γ, in fixed periodic cells with one added atom of the guest. Many starts were proposed by a learned potential, and r²SCAN found every structure here, with a cutoff of 330 eV, coarse grids and a held total spin. Energies are single points at those structures, with a free spin and the program's search for lower electronic states, in r²SCAN, r²SCAN+rVV10 and PBEsol at 570 eV, and in HSE06 and DD-PBE0 at 510 eV. (The cutoffs are smooth, and the program's warnings quote their upper ends, 10% higher.) Another method may prefer another site, spin or path than r²SCAN's. DD-PBE0 is PBE0 with 1/ε∞ of exact exchange, here 0.24. A full shell with a wide gap was tested for a magnetic state only in r²SCAN. There is no spin–orbit coupling, and no thermal or zero-point term. A cell's highest filled and lowest empty Kohn–Sham levels are given where they lie at the guest, shifted for its images, which can put them outside the gap.", "cells": "The film is modelled by 5 periodic cells, with no surface, which were chosen from 12 for a low energy and a wide gap. Each was built from chosen groups, with no dangling bond, by Wooten, Winer and Weaire's bond switching on our own rough springs, at a chosen 1.95 g/cm³, so its chemistry is assumed, and a deposited film has more defects. The learned potential PET-MAD-S 1.6 then relaxed each, with or without a brief anneal, and kept whichever of 70 or more local disturbances lowered it, and r²SCAN+rVV10 relaxed it to zero stress. This record uses 3 of them.", "check_against_measurements": "We found no measured energy of solution or charge level to check these against. Ten ions' bonds in silica, two silicate glasses and As₂Se₃ were a mean of 3.7% from those in X-ray absorption, and mostly too long, which missed our mark of 3%. The measured ions have compensating charges nearby, which these lack, and six are in a glass of another composition.", "known_errors": "Cells scatter by a median 0.14 eV, and in 10 trials another seed's first search moved the stablest energy by a mean of 0.15 eV (each about 6% of a typical one), and at worst by 0.65 eV. In cells four times as large, 9 energies at charge +1 moved by a mean of 0.02 eV (about 1%), 16 at +2 by 0.10 eV (2%), and 10 at higher charges by 0.25 eV (5%), and at worst by 0.53 eV. About a tenth of charged sites have a potential that is centred away from the guest, and can be further off. VASP's r²SCAN, at the same structures, differed from 21 energies of solution by a mean of 0.04 eV (1.5%). A search twice as hard found a site over 0.1 eV lower for 16 of 81 charges, and ended that much higher for 3. Real films have rarer and deeper sites, and other defects, than a few small cells do, and their density may differ.", "film_alone": {"atoms_in_a_cell": {"Si": 40, "C": 44, "H": 60}, "density_g_per_cm3": 1.98, "r²SCAN_permittivity_at_Γ_as_a_median_of_three_cells": {"static": 5.76, "optical": 4.25}, "gap_at_Γ_eV": {"r²SCAN": 3.09, "r²SCAN+rVV10": 3.06, "PBEsol": 2.67, "HSE06": 3.7, "DD-PBE0": 4.37}}, "definitions": "An energy of solution is that of moving one atom from its own crystal (bcc W, relaxed in each semilocal method on a dense mesh), or from the vacuum, to the lowest site found in a cell. Any electrons go to or from the middle of that method's gap. A real contact sets another Fermi level, and each eV higher adds the charge × 1 eV, so a negative energy needn't mean that the metal dissolves. A charge is the whole cell's, and needn't be the guest's oxidation state. Its images are corrected by Kumagai and Oba's scheme. Charges from 0 to +3 were tried. A learned potential relaxed over 100 starts in a cell, in its voids and its bonds, and at each charge r²SCAN relaxed the lowest few and some others. The guest replaces no atom, so a slow reaction with the film could end lower. A charge has values only if r²SCAN leaves no loose electron, hole or spin in the film in at least half of the cells, though the film's own bonds may take up or give a pair of electrons. A level under 0 or over the gap lies in a band. Two of the film's atoms count as bonded up to 0.33 Å over their covalent radii's sum, unless both are Si, Ge, B or P and they share two or more N, O or C neighbours. A bond is listed as broken or made only if their distance also changes by over 0.5 Å, and a metal's contacts with metals, Si or Ge aren't listed.", "stablest_charge_at_mid-gap": {"r²SCAN": "0", "r²SCAN+rVV10": "0", "PBEsol": "0", "HSE06": "0", "DD-PBE0": "0"}, "its_mean_energy_of_solution_eV": {"from_its_crystal": {"r²SCAN": 3.14, "r²SCAN+rVV10": 3.12, "PBEsol": 2.91}, "from_the_free_atom": {"r²SCAN": -4.78, "r²SCAN+rVV10": -5.24, "PBEsol": -6.24, "HSE06": -4.36, "DD-PBE0": -4.4}}, "references'_moments_μB": {"the_free_atom": 6.0}, "mean_charge_levels_over_the_valence_edge_eV": {"r²SCAN": {"+3/+2": -0.93, "+2/+1": -0.12, "+1/0": 0.57}, "r²SCAN+rVV10": {"+3/+2": -0.94, "+2/+1": -0.12, "+1/0": 0.56}, "PBEsol": {"+3/+2": -1.01, "+2/+1": -0.19, "+1/0": 0.37}, "HSE06": {"+3/+2": -0.54, "+2/+1": 0.18, "+1/0": 0.97}, "DD-PBE0": {"+3/+2": -0.21, "+2/+1": 0.51, "+1/0": 1.3}}, "methods_agree_on": {"the_stablest_charge": true, "the_sign_from_its_crystal": true, "the_sign_from_the_free_atom": true}, "by_charge": {"0": {"mean_from_its_crystal_eV": {"r²SCAN": 3.14, "r²SCAN+rVV10": 3.12, "PBEsol": 2.91}, "mean_from_the_free_atom_eV": {"r²SCAN": -4.78, "r²SCAN+rVV10": -5.24, "PBEsol": -6.24, "HSE06": -4.36, "DD-PBE0": -4.4}, "r²SCAN_lowest_sites": {"cell 1": {"from_its_crystal_eV": 3.41, "film's_bonds_changed": {"broken": {"Si–H": 1, "C–H": 1}}, "neighbours_Å": "H 1.68, H 1.69, H 1.75, C 2.11, H 2.19, Si 2.50", "cell's_moment_μB": 0, "highest_filled_level": {"over_the_film's_valence_edge_eV": 0.17, "share_on_the_guest": 0.19}, "lowest_empty_level": {"over_the_film's_valence_edge_eV": 2.25, "share_on_the_guest": 0.34}, "atoms_within_3.6_Å_of_the_guest_xyz": "H 1.55 0.21 -0.62; H 1.06 0.81 1.04; H 0.85 -0.93 1.22; C -1.91 0.64 -0.64; H -0.05 -2.19 0.17; Si 0.95 -0.86 -2.01; Si 0.58 2.32 -0.21; Si -0.79 1.25 -2.01; Si -2.80 -1.01 -0.53; H 2.95 -0.12 0.78; H -1.18 2.54 1.52; C -0.40 -3.22 0.29; C -0.22 3.06 1.43; H 0.38 2.65 2.26; C -2.71 -1.91 1.23; C -0.19 3.00 -1.91"}, "cell 2": {"from_its_crystal_eV": 2.92, "film's_bonds_changed": {"broken": {"Si–C": 1, "Si–H": 1, "C–H": 1}, "made": {"Si–H": 1}}, "neighbours_Å": "H 1.70, H 1.71, H 1.86, H 1.89, C 2.16, C 2.38, Si 2.42", "cell's_moment_μB": 0, "highest_filled_level": {"over_the_film's_valence_edge_eV": 0.95, "share_on_the_guest": 0.43}, "lowest_empty_level": {"over_the_film's_valence_edge_eV": 2.51, "share_on_the_guest": 0.3}, "atoms_within_3.6_Å_of_the_guest_xyz": "H -0.42 1.12 1.21; H -1.69 0.10 0.20; H -0.94 1.48 -0.60; H -0.67 -0.71 1.62; C 1.08 0.40 -1.83; C 0.98 -2.15 0.32; Si 1.87 1.20 0.94; Si -0.05 1.90 -1.82; Si -0.49 -2.26 1.44; H -1.14 -2.02 -1.64; H -0.14 0.09 3.10; Si 0.50 -0.84 -3.06; Si 2.81 -1.70 0.62; C -1.15 -1.66 -2.67; H 1.49 1.70 2.52; H -2.93 1.42 0.97; H -2.81 -1.84 0.64; C 3.10 -0.09 1.69; H 0.74 -1.42 3.16"}, "cell 3": {"from_its_crystal_eV": 3.11, "film's_bonds_changed": {"broken": {"Si–C": 3, "Si–H": 1}, "made": {"Si–C": 1, "C–C": 1}}, "neighbours_Å": "H 1.68, H 1.69, H 2.08, H 2.20, H 2.24, Si 2.31", "cell's_moment_μB": 0, "highest_filled_level": {"over_the_film's_valence_edge_eV": 0.28, "share_on_the_guest": 0.3}, "lowest_empty_level": {"over_the_film's_valence_edge_eV": 2.09, "share_on_the_guest": 0.32}, "atoms_within_3.6_Å_of_the_guest_xyz": "H -1.59 0.30 -0.46; H -0.25 0.99 -1.35; H -0.45 -1.10 1.71; H -0.94 -1.52 -1.29; H 0.86 -1.39 -1.53; Si 0.44 1.29 1.86; C 0.02 -2.07 -1.26; Si -1.94 0.68 1.40; Si 1.43 1.85 -0.89; C 0.22 -1.99 1.88; H 1.22 -1.58 2.09; Si 0.40 -3.10 0.35; H 2.97 0.08 1.16; H 1.91 1.47 -2.28; H -2.49 -1.80 1.46; C -1.03 1.26 3.01; H -2.61 1.09 -1.94; H 2.63 -0.54 -2.23; H -0.55 1.75 -3.01; C -2.98 -0.87 1.76"}}}, "+1": {"mean_from_its_crystal_eV": {"r²SCAN": 4.12, "r²SCAN+rVV10": 4.09, "PBEsol": 3.88}, "mean_from_the_free_atom_eV": {"r²SCAN": -3.8, "r²SCAN+rVV10": -4.27, "PBEsol": -5.27, "HSE06": -3.48, "DD-PBE0": -3.52}, "r²SCAN_lowest_sites": {"cell 1": {"from_its_crystal_eV": 4.25, "charge_correction_in_that_eV": 0.25, "film's_bonds_changed": {"broken": {"Si–H": 2}}, "neighbours_Å": "H 1.71, H 1.71, H 2.08, Si 2.26, Si 2.38, C 2.45, Si 2.64, Si 2.69", "cell's_moment_μB": 1.0, "guest's_Hirshfeld_moment_μB": 0.7, "highest_filled_level": {"over_the_film's_valence_edge_eV": -0.55, "share_on_the_guest": 0.4}, "lowest_empty_level": {"over_the_film's_valence_edge_eV": 0.92, "share_on_the_guest": 0.46}, "atoms_within_3.6_Å_of_the_guest_xyz": "H -0.06 -1.45 0.91; H -0.61 0.32 1.57; H 1.44 -0.65 1.35; Si -0.59 -1.43 -1.64; Si -1.07 2.10 0.34; C 0.73 2.29 -0.48; C 2.15 0.21 1.20; Si 2.28 1.27 -0.35; Si -2.20 0.77 -1.35; H 2.02 0.89 2.04; H -1.60 -2.48 0.71; Si 1.15 -0.23 -2.87; C 2.70 0.30 -1.93; H -3.22 0.66 0.90; H 0.78 -3.21 -0.97; Si -0.08 2.63 -2.25; C -1.76 2.65 -1.36; C -3.53 0.38 -0.11"}, "cell 2": {"from_its_crystal_eV": 3.67, "charge_correction_in_that_eV": 0.24, "film's_bonds_changed": {"broken": {"Si–C": 1, "Si–H": 1, "C–H": 1}, "made": {"Si–H": 1}}, "neighbours_Å": "H 1.70, H 1.70, H 2.01, C 2.07, C 2.10, Si 2.48", "cell's_moment_μB": 1.0, "guest's_Hirshfeld_moment_μB": 0.66, "highest_filled_level": {"over_the_film's_valence_edge_eV": -0.24, "share_on_the_guest": 0.36}, "lowest_empty_level": {"over_the_film's_valence_edge_eV": 1.04, "share_on_the_guest": 0.43}, "atoms_within_3.6_Å_of_the_guest_xyz": "H -1.69 0.01 0.19; H -0.56 0.95 1.29; H -1.03 1.67 -0.44; C 0.84 0.60 -1.79; C 0.64 -1.95 0.49; Si 1.76 1.40 1.05; Si -0.32 2.09 -1.76; H -1.38 -1.88 -1.59; H -1.33 -0.99 2.42; Si -0.92 -2.21 1.73; Si 0.25 -0.69 -3.02; Si 2.60 -1.53 0.76; H -0.25 0.18 3.10; C -1.39 -1.50 -2.62; C 2.92 0.08 1.79; H 1.29 1.85 2.58; H 0.66 -1.30 3.23; H -3.07 -1.74 0.68"}, "cell 3": {"from_its_crystal_eV": 4.44, "charge_correction_in_that_eV": 0.27, "film's_bonds_changed": {"broken": {"Si–C": 3, "Si–H": 2}, "made": {"Si–C": 1, "C–C": 1}}, "neighbours_Å": "H 1.67, H 1.68, H 2.15, H 2.17, H 2.26, Si 2.38", "cell's_moment_μB": 1.0, "guest's_Hirshfeld_moment_μB": 0.56, "lowest_empty_level": {"over_the_film's_valence_edge_eV": -0.01, "share_on_the_guest": 0.29}, "atoms_within_3.6_Å_of_the_guest_xyz": "H -1.58 0.30 -0.47; H -0.13 0.85 -1.45; H -0.53 -1.13 1.75; H -0.92 -1.50 -1.28; H 0.90 -1.42 -1.51; Si 0.49 1.25 1.97; C 0.04 -2.06 -1.20; Si 1.46 1.87 -0.83; Si -1.97 0.68 1.47; C 0.20 -1.95 1.93; H 1.19 -1.51 2.14; Si 0.41 -3.10 0.41; H 2.97 0.08 1.21; H 1.88 1.51 -2.23; H -2.61 1.09 -1.89; H -2.49 -1.81 1.49; C -1.00 1.22 3.04; H -0.55 1.75 -2.95; H 2.63 -0.53 -2.20; C -2.97 -0.88 1.80"}}}, "+2": {"mean_from_its_crystal_eV": {"r²SCAN": 5.79, "r²SCAN+rVV10": 5.74, "PBEsol": 5.41}, "mean_from_the_free_atom_eV": {"r²SCAN": -2.14, "r²SCAN+rVV10": -2.61, "PBEsol": -3.74, "HSE06": -1.81, "DD-PBE0": -1.85}, "r²SCAN_lowest_sites": {"cell 1": {"from_its_crystal_eV": 5.94, "charge_correction_in_that_eV": 1.01, "film's_bonds_changed": {"broken": {"C–H": 1}}, "neighbours_Å": "H 1.68, H 1.71, H 1.94, C 2.12, C 2.32, Si 2.69, C 2.88", "cell's_moment_μB": 0, "lowest_empty_level": {"over_the_film's_valence_edge_eV": 0.38, "share_on_the_guest": 0.39}, "atoms_within_3.6_Å_of_the_guest_xyz": "H 0.98 0.10 1.36; H 1.68 0.07 -0.32; H 0.73 1.72 0.51; C -0.01 -2.09 0.37; C -1.68 1.53 -0.48; Si 1.19 -0.08 -2.03; H -1.56 2.06 0.47; Si -2.66 -0.11 -0.40; Si -0.53 2.04 -1.86; C -2.37 -0.93 1.34; C -2.12 -1.15 -1.89; Si -1.38 -2.62 -0.87; Si -1.04 -2.29 1.91; H 3.12 0.63 0.79; Si 0.93 3.24 0.01; C 0.43 -1.30 -3.24; H 2.63 -1.87 -1.46; Si 1.46 -3.26 0.21"}, "cell 2": {"from_its_crystal_eV": 5.4, "charge_correction_in_that_eV": 1.0, "film's_bonds_changed": {"broken": {"Si–C": 1, "Si–H": 1, "C–H": 1}, "made": {"Si–H": 1}}, "neighbours_Å": "H 1.69, H 1.70, C 1.99, C 2.01, H 2.10, Si 2.54", "cell's_moment_μB": 0, "lowest_empty_level": {"over_the_film's_valence_edge_eV": -0.21, "share_on_the_guest": 0.4}, "atoms_within_3.6_Å_of_the_guest_xyz": "H -1.68 -0.01 0.16; H -0.64 0.88 1.30; C 0.49 -1.86 0.52; C 0.80 0.73 -1.69; H -1.13 1.72 -0.42; Si 1.73 1.47 1.13; H -1.48 -1.82 -1.52; Si -0.41 2.20 -1.70; Si -1.09 -2.12 1.83; Si 0.19 -0.62 -2.94; Si 2.59 -1.41 0.79; H -1.46 -0.91 2.56; H -0.34 0.28 3.19; C -1.46 -1.42 -2.54; C 2.87 0.16 1.87; H 1.20 1.91 2.62; H 0.54 -1.21 3.33"}, "cell 3": {"charge_correction_in_that_eV": 0.94, "film's_bonds_changed": {"broken": {"Si–C": 3}}, "neighbours_Å": "C 1.89, C 2.06, Si 2.26, C 2.33, Si 2.40", "cell's_moment_μB": 0, "lowest_empty_level": {"over_the_film's_valence_edge_eV": 0.06, "share_on_the_guest": 0.25}, "atoms_within_3.6_Å_of_the_guest_xyz": "C 0.50 -1.78 0.40; C -1.95 0.30 -0.59; Si 1.45 0.52 -1.65; C 1.87 1.39 -0.02; Si 0.92 1.52 1.61; Si 1.89 -1.64 -0.77; Si -1.62 2.19 -0.45; Si -2.61 -0.32 0.99; C -0.41 2.71 1.01; H -0.26 -1.90 -2.49; Si -2.31 -0.54 -2.28; C -2.13 0.67 2.44; Si 0.60 -2.61 2.01; C -0.76 -1.20 -3.16"}}}, "+3": {"mean_from_its_crystal_eV": {"r²SCAN": 8.26, "r²SCAN+rVV10": 8.21, "PBEsol": 7.76}, "mean_from_the_free_atom_eV": {"r²SCAN": 0.34, "r²SCAN+rVV10": -0.15, "PBEsol": -1.39, "HSE06": 0.58, "DD-PBE0": 0.55}, "r²SCAN_lowest_sites": {"cell 1": {"from_its_crystal_eV": 8.57, "charge_correction_in_that_eV": 2.29, "film's_bonds_changed": {"broken": {"Si–C": 1}}, "neighbours_Å": "H 1.79, C 1.94, H 2.09, C 2.31, Si 2.45, Si 2.46, Si 2.53", "cell's_moment_μB": 1.0, "guest's_Hirshfeld_moment_μB": 0.55, "lowest_empty_level": {"over_the_film's_valence_edge_eV": -1.0, "share_on_the_guest": 0.36}, "atoms_within_3.6_Å_of_the_guest_xyz": "H -0.86 -0.44 -1.50; C 1.16 -0.91 1.26; H 0.88 0.53 -1.82; C -0.94 0.74 1.97; Si -2.31 0.47 0.64; Si 0.78 1.66 1.64; C 0.45 1.56 -1.85; Si -0.58 2.41 -0.52; Si -1.53 -1.86 -1.11; H -0.83 -0.06 2.71; Si 2.82 -0.51 0.10; Si 0.54 -2.67 0.97; C -0.03 -2.91 -0.80; C -2.78 -1.33 0.24; C 0.44 3.19 0.77; C 3.25 1.20 -0.67"}, "cell 2": {"from_its_crystal_eV": 7.89, "charge_correction_in_that_eV": 2.16, "film's_bonds_changed": {"broken": {"Si–C": 2, "Si–H": 2}, "made": {"Si–C": 1}}, "neighbours_Å": "H 1.67, H 1.67, H 1.92, C 2.01, H 2.31, Si 2.38, C 2.42", "cell's_moment_μB": 1.0, "guest's_Hirshfeld_moment_μB": 0.58, "lowest_empty_level": {"over_the_film's_valence_edge_eV": -0.5, "share_on_the_guest": 0.29}, "atoms_within_3.6_Å_of_the_guest_xyz": "H 0.13 1.42 0.86; H -0.27 -1.43 0.82; H 1.10 -1.37 -0.78; C -1.90 0.52 -0.41; H 0.42 1.94 -1.19; Si -0.81 0.24 2.22; C 2.30 0.68 0.37; H 2.12 1.52 -0.30; H 2.04 0.89 1.40; Si 2.55 -1.10 -0.16; C -0.35 2.58 -1.66; Si -1.87 1.53 -2.00; Si -2.98 -1.08 -0.68; H 1.96 -1.63 2.07; Si -2.64 1.93 0.79; C -1.64 1.91 2.44; H 1.77 0.08 3.13"}, "cell 3": {"from_its_crystal_eV": 8.33, "charge_correction_in_that_eV": 2.05, "film's_bonds_changed": {"broken": {"Si–C": 3}}, "neighbours_Å": "C 1.89, C 2.07, Si 2.26, C 2.33, Si 2.39", "guest's_Bader_charge_e": 0.8, "cell's_moment_μB": 1.0, "atoms_within_3.6_Å_of_the_guest_xyz": "C 0.50 -1.78 0.39; C -1.95 0.30 -0.61; Si 1.44 0.53 -1.66; C 1.87 1.38 -0.03; Si 0.93 1.52 1.60; Si 1.89 -1.64 -0.77; Si -1.62 2.18 -0.47; Si -2.62 -0.32 0.96; C -0.41 2.70 0.99; H -0.27 -1.90 -2.51; C -2.12 0.66 2.42; Si -2.32 -0.55 -2.28; Si 0.60 -2.61 2.00; C -0.77 -1.20 -3.19"}}}}, "doubts": ["Some of these results are doubtful; see the notes after them."], "notes_on_the_results": {"doubts": ["No lower charge than the stablest was tried.", "At charge +1 in cell 3, the charge may only just stay at the guest, as it didn't in the search's first look, which can have been at another site.", "At charge +3 in cell 3, in r²SCAN, r²SCAN+rVV10, PBEsol, HSE06 and DD-PBE0, a hole lies in the film, or in a new bond between its anions."]}, "run_times": ["the guest's starting places, by geometry alone, 3 runs: 15 to 31 s each on 4 vCPUs (AMD EPYC 9755, Intel Xeon).", "relaxations with a learned potential, and not DFT, 24 runs (145 atoms): 4 to 44 s each on one shared H100.", "relaxations at each charge, in r²SCAN at the searches' cutoff, in our DFT code, 3 runs (145 atoms): 173 to 230 s each on one H100.", "single points in r²SCAN, then r²SCAN+rVV10, then PBEsol, with the search for lower states, in our DFT code, 15 runs (144 to 145 atoms): 31 to 286 s each on 8 vCPUs (AMD EPYC, AMD EPYC 9755, Intel Xeon 6975P-C).", "single points in HSE06, then DD-PBE0, with the search for lower states, in our DFT code, 3 runs (144 atoms): 13 to 19 s each on one H200.", "single points in HSE06, then DD-PBE0, with the search for lower states, in our DFT code, 12 runs (145 atoms): 22 to 42 s each on one H100.", "relaxations of the film with the guest taken out, in r²SCAN at the searches' cutoff, in our DFT code, 3 runs (144 atoms): 267 to 659 s each on 4 vCPUs (AMD EPYC 9755).", "single points in r²SCAN, with the search for lower states, in our DFT code, 3 runs (144 atoms): 70 to 113 s each on 8 vCPUs (AMD EPYC 9755).", "relaxations at each charge, in r²SCAN at the searches' cutoff, in our DFT code (145 atoms): 1,460 s on 4 vCPUs (AMD EPYC 9755).", "the free atom in r²SCAN, in our DFT code (1 atoms): 44 s on 8 vCPUs (AMD EPYC).", "the free atom in r²SCAN+rVV10, in our DFT code (1 atoms): 45 s on 8 vCPUs (AMD EPYC).", "the free atom in PBEsol, in our DFT code (1 atoms): 18 s on 8 vCPUs (AMD EPYC).", "the free atom in HSE06, in our DFT code (1 atoms): 46 s on 8 vCPUs (AMD EPYC).", "the free atom in DD-PBE0, in our DFT code (1 atoms): 94 s on 8 vCPUs (Intel Xeon).", "the guest's own crystal, relaxed in r²SCAN, in our DFT code (1 atoms): 10 s on 8 vCPUs (AMD EPYC).", "the guest's own crystal, relaxed in r²SCAN+rVV10, in our DFT code (1 atoms): 9 s on 8 vCPUs (AMD EPYC).", "the guest's own crystal, relaxed in PBEsol, in our DFT code (1 atoms): 8 s on 8 vCPUs (AMD EPYC)."]}